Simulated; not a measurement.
{"step": "CF2C(O)CHC(CF3)O* → CF2C(O)CC(CF3)O* + H*", "face": "η₂-CuAl(001)", "about": "Part of a network of reactions for the thermal atomic layer deposition of CuAl on itself. The slab was cut from the crystal at rev-vdW-DF2's lattice (a = 12.064, b = 4.085, c = 6.914 Å), and is 11.3 Å thick, with its lowest 70% of atoms held and Al and Cu outermost. That cell is monoclinic, with β = 124.9°. In rev-vdW-DF2 it had the lowest surface energy of 43 endings of 6 low-index faces that aren't polar, each in its smallest cell, at chemical potentials midway between those of the film's equilibria with its two neighbouring solids. In rev-vdW-DF2's tests of this slab with Cl, CO and an adatom, a finer k-mesh than the energies' moved an energy of adsorption by up to 0.02 eV (1.6%), a wider cell (where the site was the same) by 0.01 eV (1.1%), and more held layers by 0.05 eV (3.6%), where the percentages are of those energies' mean size. The film is taken to be this form of the crystal, though it may grow in another, or be amorphous.", "method": "Plane-wave PAW DFT in our DFT code. rev-vdW-DF2 made the structures and vibrations, from starts that learned potentials proposed, and r²SCAN+rVV10, optB88-vdW and RPBE are single points on those structures. optB88-vdW is close kin to rev-vdW-DF2, so their agreement shows little, and RPBE has no dispersion, so it binds large fragments too weakly. A star marks what is adsorbed. Each fragment is alone in its cell on a clean face, where a film that grows is crowded and rough. Energies are electronic, with no zero-point energy unless they say so. The slab is Al72Cu66, with its lowest 96 atoms held, in a cell of 1.48 nm² by 30 Å, with a dipole correction. Its k-mesh is 2×2 shifted for structures and 3×3 shifted for energies, which are extrapolated from a Gaussian smearing of 0.2 eV. Each energy had a search for lower electronic states. rev-vdW-DF2's also tested for a magnet, and the other methods have spin only where it found one. Wavenumbers are with the slab held still, so by the reduced mass the stretch of a bond to one of its atoms is too low, by up to about half where that atom is much the lighter. Reactants and products are each at their lowest found, and apart, from runs that aren't among those timed here. Atoms count as bonded within 1.22 times the sum of their covalent radii plus 0.1 Å, and hollows of different stacking aren't told apart.", "search": "The learned potential PET-MAD began 18 scans and 40 guesses with the bonds half made, and refined the lowest, which it also tried at 24 other places. Another learned potential climbed from 32 copies of the lowest tops. DFT tried 3 of the lowest paths, and a lower one may exist. Moves between sites and conformers are taken to be faster than the step. One calculator jumped between all these structures, which is the likely cause of any warning on its trajectory's energy.", "known_errors": ["Against 15 barriers of small molecules on Ru, Rh, Ir and NiAl, derived from measurements (three are those of functionals that match molecular beams, one of them RPBE), the mean absolute error was 0.41 eV (46% of the mean size) in rev-vdW-DF2, 0.50 (55%) in r²SCAN+rVV10, 0.35 (39%) in optB88-vdW and 0.16 (18%) in RPBE. On average rev-vdW-DF2 put the 7 from the gas 0.56 eV (77%) too low, the 5 splittings on the surface 0.29 eV (31%) too low and the 3 recombinations 0.28 eV (22%) too high. In rev-vdW-DF2, 29 differences between them of over 0.2 eV (0.87 on average) were 58% off, and 86% had the right sign. So rev-vdW-DF2 missed our pass mark (0.2 eV and 25%, with differences under 50% off and 85% right in sign). RPBE met it. Trends between faces are barely tested. No measured case had a halogen, a precursor or a large ligand, or was on Mo or a silicide.", "A random 162 steps were searched again on PET-MAD alone, about three times as hard and from another seed. In rev-vdW-DF2 its top was over 0.1 eV lower (about 14% of a typical barrier) in 24, and that much higher in 11. Only 10 of the lower ones were converged saddles that lead to the products, and those were at most 0.5 eV lower.", "As a test of the program alone, VASP made r²SCAN+rVV10 single points on the same structures for 1099 steps of smaller fragments without spin. Its barriers differed from our DFT code's by a mean 0.004 eV (0.6% of their mean size), and by at most 0.03."], "outcome": "The top is a saddle that was converged on DFT's forces, with a negative curvature along its mode. DFT relaxations from its two sides gave the structures before and after it. Those could stop at 0.05 eV/Å, so either may be a shelf and no true minimum.", "top_above_the_reactants_eV": {"rev-vdW-DF2": 1.71, "r²SCAN+rVV10": 1.84, "optB88-vdW": 1.78, "RPBE": 1.79, "range": "0.13 eV, 7% of their mean size (0.13 eV without RPBE)"}, "reaction_energy_eV": {"rev-vdW-DF2": 0.64, "r²SCAN+rVV10": 0.71, "optB88-vdW": 0.61, "RPBE": 0.84, "range": "0.23 eV, 33% of their mean size (0.10 eV without RPBE)", "signs": "agree"}, "rates": {"about": "By transition-state theory, at kT/h over the highest in free energy of the top and the two sides, with no tunnelling, diffusion or count of equivalent paths. Where two fragments meet, a constant is per site, and is to be multiplied by both coverages. The adsorbate's atoms vibrate harmonically on a rigid slab, with imaginary modes and those under 50 cm⁻¹ raised to that, which understates the entropy of what is loosely bound.", "°C": [200, 300, 400], "forward": {"rev-vdW-DF2_zero_point_change_to_the_top_eV": -0.19, "rev-vdW-DF2_prefactor_over_the_top_at_300_°C_per_s": "2.1e+13", "log10_rate_constant_per_s": {"rev-vdW-DF2": [-2.9, 0.0, 2.0], "r²SCAN+rVV10": [-4.3, -1.1, 1.1], "optB88-vdW": [-3.7, -0.7, 1.5], "RPBE": [-3.8, -0.8, 1.4], "range": [1.4, 1.1, 0.9], "range_without_RPBE": [1.4, 1.1, 0.9]}}, "backward": {"rev-vdW-DF2_zero_point_change_to_the_top_eV": -0.04, "rev-vdW-DF2_prefactor_over_the_top_at_300_°C_per_s": "2.7e+13", "log10_rate_constant_per_s": {"rev-vdW-DF2": [2.4, 4.3, 5.7], "r²SCAN+rVV10": [1.8, 3.9, 5.3], "optB88-vdW": [1.3, 3.4, 5.0], "RPBE": [3.6, 5.4, 6.6], "range": [2.3, 2.0, 1.6], "range_without_RPBE": [1.1, 0.9, 0.7]}}}, "in_rev-vdW-DF2": {"apart": {"CF2C(O)CHC(CF3)O*": "O to 1 Al (×2); C to 1 Al", "H*": "H to 1 Al", "CF2C(O)CC(CF3)O*": "O to 1 Al (×2); C to 1 Al and 1 Cu; C to 1 Al"}, "along_the_path": {"before": {"eV_against_the_top_on_the_structures_mesh": -0.76, "parting_C3–H4_Å": 1.1, "bonded": "O to 1 Al (×2); C to 1 Al"}, "top": {"eV_against_the_top_on_the_structures_mesh": 0.0, "parting_C3–H4_Å": 1.62, "bonded": "O to 1 Al (×2); C to 1 Al"}, "after": {"eV_against_the_top_on_the_structures_mesh": -0.54, "parting_C3–H4_Å": 2.51, "bonded": "O to 1 Al (×2); C to 1 Al; H to 1 Al and 2 Cu"}}, "at_the_top": {"bonds_to_the_slab_Å": {"O1–Al(s)": [1.78], "C3–Al(s)": [2.06], "O6–Al(s)": [1.81]}, "own_bonds_Å": {"O1–C2": 1.35, "C2–C3": 1.48, "C3–C5": 1.38, "C5–O6": 1.32, "C5–C7": 1.53, "C7–F8": 1.37, "C7–F9": 1.35, "C7–F10": 1.35, "C2–C11": 1.35, "C11–F12": 1.33, "C11–F13": 1.33}, "bader_charge_e": -2.39, "bader_charges_e": {"O1": -1.33, "C2": 0.66, "C3": -0.58, "C5": 0.68, "O6": -1.33, "C7": 1.75, "F8": -0.62, "F9": -0.62, "F10": -0.63, "C11": 1.1, "F12": -0.64, "F13": -0.64}, "work_function_eV": {"clean": 4.1, "with_it": 4.93}, "largest_move_of_a_slab_atom_Å": 0.39, "wavenumbers_cm-1": "1132i 18 28 44 61 76 100 117 140 160 206 222 261 288 344 376 407 483 484 498 532 555 585 622 664 706 749 772 851 981 1042 1095 1130 1154 1218 1235 1287 1494 1633", "structure_Å": "O1 0.00 0.00 1.80; C2 -0.55 -1.13 2.30; C3 0.01 -2.40 1.80; H4 1.10 -1.97 0.69; C5 0.90 -3.21 2.48; O6 1.62 -4.13 1.87; C7 1.36 -2.99 3.92; F8 2.46 -2.18 3.92; F9 1.71 -4.15 4.51; F10 0.43 -2.40 4.70; C11 -1.69 -1.05 3.02; F12 -2.30 -2.10 3.57; F13 -2.28 0.10 3.37; Al(s) 0.94 0.08 0.29; Al(s) -1.08 -2.95 0.16; Al(s) 2.31 -4.02 0.21"}}, "notes": ["Whatever has over nine atoms other than H is in a wider cell than the rest. Each energy is taken against its own cell's clean slab."], "run_times": ["a search for a fragment's poses with the learned potential PET-MAD (151 atoms): 2,039 s on 16 vCPUs (AMD EPYC).", "a search for a step's saddles with the learned potential PET-MAD (151 atoms): 1,836 s on 16 vCPUs (AMD EPYC).", "rev-vdW-DF2 search for a saddle and its ends in our DFT code, with the learned potential PET-MAD choosing the steps (151 atoms): 1,442 s on 16 vCPUs (AMD EPYC).", "rev-vdW-DF2 relaxation of a slab in our DFT code (138 atoms): 83 s on 16 vCPUs (AMD EPYC).", "rev-vdW-DF2 single point on a slab in our DFT code, with a search for lower electronic states, 2 runs (138 atoms): 58 to 892 s each on 16 vCPUs (AMD EPYC, Intel Xeon).", "r²SCAN+rVV10 single point on a slab in our DFT code, with a search for lower electronic states, 2 runs (138 to 151 atoms): 311 to 360 s each on 16 vCPUs (AMD EPYC).", "optB88-vdW single point on a slab in our DFT code, with a search for lower electronic states, 2 runs (138 to 151 atoms): 149 to 238 s each on 16 vCPUs (AMD EPYC, Intel Xeon).", "RPBE single point on a slab in our DFT code, with a search for lower electronic states, 2 runs (138 to 151 atoms): 166 to 211 s each on 16 vCPUs (Intel Xeon).", "searches for saddles and their ends with a learned potential, and not DFT (151 atoms): 18 s on one shared H100.", "a run of our DFT code that needed more memory (151 atoms): 982 s on 16 vCPUs (AMD EPYC).", "rev-vdW-DF2 single point on a slab in our DFT code, with a search for lower electronic states (151 atoms): 1,109 s on 32 vCPUs (Intel Xeon).", "rev-vdW-DF2 force constants of an adsorbate by finite differences in our DFT code, 3 runs (151 atoms): 1,586 to 4,784 s each on 16 vCPUs (Intel Xeon)."]}